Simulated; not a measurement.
{"formula": "Al8SbAs7", "space_group": "F-43m", "property": "a dopant's or impurity's charge states, levels and formation energy", "of": {"defect": "C on As's site", "site": ["As", "24g", 0.5005, 0.25, 0.25]}, "series": ["Guests on As's site in Al8SbAs7 (F-43m)", "C on As's site in different crystals"], "results": {"r²SCAN": {"method": {"name": "r²SCAN supercell at one k-point, searched from several starting structures in PBEsol, corrected for its size, and set against HSE06's band edges, with the energies of the states that are stable or nearly so from a larger supercell of 128 atoms at four k-points", "program": "VASP 6.6.1 for the supercells and the alignment of the band edges, and our DFT code for the host's permittivities, gap in HSE06 and competing phases, with our own scripts for the search, the relaxations and the size correction", "known_error": "As it's run here, 23 levels of single acceptors were 0.20 eV from measured ones on average, or 48% of their mean depth, and mostly too deep. It gave no value for 1 more, which may be the harder ones. The tests of the method as it's run here weren't blind: the calculation, and our rules for which values count, were refined after results on those cases had been seen, though nothing was fitted to them. With earlier builds and no larger supercell, a blind test missed our pass mark on 15 acceptors, whose depths were 0.20 eV from measured ones on average (75% of the mean depth), and mostly too large. Formation energies were checked only for 8 interstitial 3d metals in Si, and were 0.43 eV (16%) from measured ones on average, and mostly too low.", "formation_energies": "They are VASP's, all raised by 0.01 eV, which is our DFT code's difference from it on single points at a charge of −1, each with its own elements. That is because VASP's PAW files here are lighter."}, "values": {"host_band_gap_in_HSE06_eV": 1.65, "stable_charges": [0, -1], "transition_levels": [{"charges": "0/-1", "rests_on": "a hydrogen-like model with r²SCAN's band mass", "above_valence_band_eV": 0.08, "below_conduction_band_eV": 1.57, "kind": "shallow acceptor"}], "formation_energy_with_fermi_level_at_valence_band_top_eV": {"0": 2.0, "-1": 2.08}, "formation_energy_with_fermi_level_in_mid_gap_eV": 1.26, "growth_for_these_energies": {"favours_the_defect": "most", "chemical_potentials_from_elements_at_0_K_eV": {"C": 0.0, "As": -0.86}, "in_equilibrium_with": ["the phases into which the crystal would decompose, in its place", "elemental C", "solid Al₄C₃ from the Materials Project", "solid AlAs from the Materials Project"]}}, "bader_charges": {"method": "Bader's partition of r²SCAN's density in our DFT code, on VASP's structures and spins, in units of e. They are usually much smaller than formal charges.", "by_the_cell's_charge": {"−1": {"guest": -2.91, "atom_that_it_replaces": -2.09, "nearest_neighbours": [{"element": "Al", "count": 4, "mean_charge": 2.12, "in_the_perfect_crystal": 2.08}]}}}, "second_code": {"method": "Our DFT code repeated the stable states in r²SCAN as single points on VASP's structures and spins, with its own PAW files and its own energies of the elements. It then searched each for a lower electronic state, with the spin free and the atoms held. The structures, the band edges, any change in a larger supercell and any hydrogen-like estimate are taken from the first calculation, so those aren't checked.", "formation_energy_from_the_elements_in_mid_gap": {"VASP_eV": 2.11, "dft_eV": 2.12, "difference_as_percent": 0.6}, "search_by_charge": {"−1": "It found no state more than 0.05 eV lower."}}}, "HSE06": {"method": {"name": "HSE06 supercell at one k-point, with the atoms relaxed from where r²SCAN left them after a search in PBEsol, and corrected for its size, with r²SCAN's changes of energy in a larger supercell of 128 atoms at four k-points", "program": "Our DFT code, after the semilocal runs in VASP 6.6.1, with our own scripts for the search, the relaxations and the size correction", "known_error": "As it's run here, 22 levels of single acceptors were 0.12 eV from measured ones on average, or 29% of their mean depth. It gave no value for 2 more, which may be the harder ones. The tests of the method as it's run here weren't blind: the calculation, and our rules for which values count, were refined after results on those cases had been seen, though nothing was fitted to them."}, "values": {"host_band_gap_eV": 1.66, "stable_charges": [0, -1], "transition_levels": [{"charges": "0/-1", "rests_on": "a hydrogen-like model with r²SCAN's band mass", "above_valence_band_eV": 0.08, "below_conduction_band_eV": 1.59, "kind": "shallow acceptor"}]}}, "DD-RSH-CAM": {"method": {"name": "DD-RSH-CAM supercell at one k-point, with the atoms relaxed from where r²SCAN left them after a search in PBEsol, and corrected for its size, with r²SCAN's changes of energy in a larger supercell of 128 atoms at four k-points", "program": "Our DFT code, after the semilocal runs in VASP 6.6.1, with our own scripts for the search, the relaxations and the size correction", "known_error": "As it's run here, 20 levels of single acceptors were 0.53 eV from measured ones on average, or 122% of their mean depth, and mostly too deep. We count that as a miss. It gave no value for 4 more, which may be the harder ones. The tests of the method as it's run here weren't blind: the calculation, and our rules for which values count, were refined after results on those cases had been seen, though nothing was fitted to them."}, "values": {"host_band_gap_eV": 1.78, "stable_charges": [0, -1], "transition_levels": [{"charges": "0/-1", "rests_on": "a hydrogen-like model with r²SCAN's band mass", "above_valence_band_eV": 0.08, "below_conduction_band_eV": 1.7, "kind": "shallow acceptor"}]}}}, "agreement": "The functionals r²SCAN, HSE06 and DD-RSH-CAM agree that this defect can turn negative (an acceptor level), and that it is stable at a charge of 0 and −1. A level counts here however deep it is, and needn't dope the crystal. The one level that can be compared is (0/−1): r²SCAN, HSE06 and DD-RSH-CAM make it shallow by the same hydrogen-like model, and differ by 1% of the gap. These results aren't independent: the hybrids start from r²SCAN's structures and spins, or from each other's, and try no other charge, and r²SCAN takes HSE06's band edges.", "formation_energy_from_the_elements_in_mid_gap": {"about": "The guest comes from its element at 0 K, and any atom that it replaces returns to its own, so no compound limits their chemical potentials. The Fermi level is in the middle of HSE06's gap, and each method has its own lowest charge there. The elements have r²SCAN's structures and magnetic orders in each method, but for weak moments and moves worth under 0.05 eV, and any change that r²SCAN found in a larger supercell is added in each. Unless it's noted otherwise, the r²SCAN and rev-vdW-DF2 values are VASP's, shifted by our DFT code's difference from it on single points in r²SCAN. The HSE06 value comes from the same code and supercells as its levels, with no dispersion forces. The rev-vdW-DF2 value comes from single points in VASP on r²SCAN's structures and spins, at each charge within 0.5 eV of the lowest in r²SCAN. HSE06's and rev-vdW-DF2's formation energies haven't been checked against measurements.", "r²SCAN": {"program": "VASP, shifted towards our DFT code", "charge": -1, "energy_eV": 2.12}, "HSE06": {"program": "our DFT code", "charge": -1, "energy_eV": 2.22, "by_charge_with_fermi_level_at_valence_band_top_eV": {"−1": 3.05}}, "rev-vdW-DF2": {"program": "VASP, shifted towards our DFT code", "charge": -1, "energy_eV": 1.69}, "agreement": {"on_the_sign": "they agree", "spread_eV": 0.53, "spread_as_percent_of_the_mean_size": 26}}, "explaining_quantities": {"about": "These are for the first supercell, and the charges that came out stable, except those whose energy is only an estimate. Each functional relaxes from the last one's structure, and stops once it's predicted to gain under 8 meV more (16 in r²SCAN, after its first step), so distances may be a few hundredths of an Å off its own minimum, or still the last one's. One k-point can split bonds that should be equal, by as much as 6% for a soft centre in a narrow gap, and so a splitting of that size doesn't show a real distortion. A guest's move off its site may be false too. Orbitals are Kohn–Sham ones at the supercell's one k-point, which misses the band edges, and count from that functional's own valence-band top with no correction for the cell's charge, so they aren't transition levels. The nearest atoms needn't all be bonded.", "host_band_edges_on_r²SCAN's_structure_with_the_mean_potentials_aligned": {"r²SCAN": {"valence_band_top_eV": 0.0, "conduction_band_bottom_eV": 1.37}, "HSE06": {"valence_band_top_eV": -0.25, "conduction_band_bottom_eV": 1.4}}, "host_static_permittivity_in_r²SCAN_principal_values": [10.5, 10.5, 10.5], "r²SCAN": {"moments_and_shares": "within VASP's atomic spheres", "nearest_atoms_of_the_replaced_atom_Å": {"Al": [2.46, 2.46, 2.48, 2.48]}, "by_charge": {"-1": {"nearest_atoms_Å": {"Al": [2.02, 2.02, 2.04, 2.04]}, "guest_off_its_site_Å": 0.0, "largest_move_of_a_host_atom_Å": 0.45, "the_cell's_moment_μB": 0, "highest_filled_orbital": {"eV": -0.04, "percent_on_the_guest": 1}, "lowest_empty_orbital": {"eV": 1.87, "percent_on_the_guest": 1}}}}, "HSE06": {"moments_and_shares": "Hirshfeld's and Voronoi's, in our DFT code", "nearest_atoms_of_the_replaced_atom_Å": {"Al": [2.46, 2.46, 2.49, 2.49]}, "by_charge": {"-1": {"nearest_atoms_Å": {"Al": [2.02, 2.03, 2.04, 2.04]}, "guest_off_its_site_Å": 0.01, "largest_move_of_a_host_atom_Å": 0.45, "the_cell's_moment_μB": 0, "highest_filled_orbital": {"eV": -0.03, "percent_on_the_guest": 0}, "lowest_empty_orbital": {"eV": 2.15, "percent_on_the_guest": 1}}}}, "DD-RSH-CAM": {"moments_and_shares": "Hirshfeld's and Voronoi's, in our DFT code", "nearest_atoms_of_the_replaced_atom_Å": {"Al": [2.46, 2.46, 2.49, 2.49]}, "by_charge": {"-1": {"nearest_atoms_Å": {"Al": [2.02, 2.02, 2.04, 2.04]}, "guest_off_its_site_Å": 0.0, "largest_move_of_a_host_atom_Å": 0.45, "the_cell's_moment_μB": 0, "highest_filled_orbital": {"eV": -0.05, "percent_on_the_guest": 0}, "lowest_empty_orbital": {"eV": 2.28, "percent_on_the_guest": 1}}}}}, "structure": {"host": {"relaxed_in": "r²SCAN", "relaxed_by": "our DFT code", "cell": {"a": 11.485}, "sites": [["Al", "16e", 0.13, 0.13, 0.13], ["Al", "16e", 0.6246, 0.6246, 0.6246], ["Sb", "4a", 0, 0, 0], ["As", "4b", 0.5, 0.5, 0.5], ["As", "24g", 0.5005, 0.25, 0.25]], "starting_structure": "an ordered model of a disordered alloy, made by putting other elements into a structure from the Materials Project or the Crystallography Open Database and relaxing it with the learned potential PET-OMat"}, "defect_in_r²SCAN": {"supercell_vectors_Å": [[0.0, 11.485, 0.0], [-11.485, 0.0, 0.0], [0.0, 0.0, 11.485]], "the_16_nearest_atoms_from_the_guest_by_charge_Å": {"-1": [["Al", -1.22, 1.14, -1.14], ["Al", -1.22, -1.14, 1.14], ["Al", 1.17, 1.17, 1.19], ["Al", 1.17, -1.19, -1.18], ["As", 2.79, 2.79, 0.01], ["As", 2.79, -0.01, -2.79], ["As", -2.8, -2.8, 0.02], ["As", -2.79, 2.8, -0.02], ["As", -2.79, 0.02, -2.8], ["As", 0.0, -2.8, -2.79], ["As", -2.8, -0.02, 2.8], ["As", 2.79, 0.0, 2.8], ["As", 0.01, 2.8, 2.8], ["As", 2.8, -2.8, 0.0], ["Sb", -0.04, 2.81, -2.81], ["Sb", -0.03, -2.81, 2.81]]}}}, "notes": {"on all the methods": ["Charges from +1 to −1 were calculated, in a supercell of 64 atoms whose images lie 11.5 Å apart. There, at one mean-value k-point, away from Γ, VASP relaxed 29 defect structures with PBEsol, and then, with r²SCAN, the best at each charge that the defect held. A relaxation stops, often at its first step in the second functional, once it is predicted to gain under 4 meV more in the first or 8 meV in the second (16 after its first step), and that gain is counted. One that runs out of steps may have up to 50 meV left. The size correction (after Kumagai and Oba) uses a static permittivity of 10.5. Of the structures in PBEsol, 4 began from random distortions on the reported site, at a charge of −1. Where PBEsol left other forms near the best there, the lowest few were relaxed in r²SCAN too. That stage found no clearly lower state that is counted. Each of two sites of As had its own search through the charges. The numbers here are for the site As2, on which the defect costs least in r²SCAN, to within 0.05 eV, at a charge of −1.", "At a charge of −1, it has 4 Al at 2.03 Å, where As had 4 Al at 2.46 to 2.49 Å.", "The levels on the other site are only for information, and are from r²SCAN's energies in the first supercell, counted from HSE06's valence-band top. On As1 it costs 0.11 eV more in mid-gap, and has (0/−1) shallow, about 0.078 eV from the valence-band top by a hydrogen-like model.", "Only the nearest neighbours are listed, so longer bonds may be left out.", "An element's sites are numbered in the order in which the structure lists them.", "Every value leaves out spin–orbit coupling, which in r²SCAN narrows the host's gap by 0.13 eV (9%).", "The host was relaxed with its symmetry kept. On a coarser k-mesh that both codes took, VASP's gap with the supercell's PAW files differs from our DFT code's in HSE06 by +0.020 eV (+1.2%), and in DD-RSH-CAM by +0.085 eV (+4.8%). The conduction-band bottom is set by our DFT code's gap, so depths below it from VASP's cells would change by as much against VASP's own.", "DD-RSH-CAM's share of exact exchange comes from the electronic permittivity in r²SCAN, and wasn't made self-consistent. Fitted to the screening in the random-phase approximation on r²SCAN's bands, its inverse range is 1.18 Å⁻¹.", "The search can still miss a lower structure. In 91 settled defects of a random sample, twelve further random starting structures at each charge that they held lowered the least energy at some Fermi level by over 0.1 eV in 11, in r²SCAN's first supercell. The median of those falls was 0.4 eV (17% of the gap), and the largest 1.9 eV. Counting unstable charges too, 27 of 424 states fell by over 0.1 eV. This record's values include no such further random structures.", "To scale any error here, 0.1 eV is 6% of this crystal's gap in HSE06. The tests and other runs of ours that the methods' notes cite mostly used earlier builds of the programs."], "on r²SCAN": ["Aligned by the mean electrostatic potential, HSE06's valence-band top lies 0.25 eV below r²SCAN's, and its conduction-band bottom 0.03 eV above r²SCAN's, whose gap is 1.37 eV with the supercell's settings. Unless it is said below, a deep level stays put while those edges move, so its depth changes by that edge's shift.", "With r²SCAN, VASP also relaxed the states that are stable or nearly so in a larger supercell, of 128 atoms whose images lie 16.2 Å apart, and corrected them likewise. That changed their energies by −0.08 eV at −1. In that cell they and the perfect crystal were last relaxed with four k-points in place of one, which by itself changed their energies by up to 0.01 eV. The results include those changes, while the structures are the first cell's. Any other charge takes the change of the nearest one that was repeated. Counting from the valence-band top, the first cell alone gave (0/−1) shallow, about 0.078 eV from the valence-band top by a hydrogen-like model.", "The level (0/−1) is shallow: no deeper state of its hole was found by a search that began in PBEsol, and a hydrogen-like model with a calculated band mass of 0.63 free-electron masses binds it by roughly 0.078 eV.", "These energies put the crystal 20 meV per atom above its competing phases of other formulas, which is within the functional's error, so it is taken as level with them, which narrows the chemical potentials' range or fixes them.", "With the Fermi level at the valence-band top, the formation energy is 3.74 eV at a charge of +1. By these runs that charge is never stable, and in a larger cell the defect may not keep it.", "The chemical potentials rest on energies at 0 K in r²SCAN, by our DFT code, of the elements, the host and any competing phases, each relaxed within its symmetry and searched for lower magnetic states in small cells. Those phases were picked from lists of known and predicted crystals by earlier calculations and learned potentials' estimates, so one may have been missed. Unmeasured cells that seem to be only the host with a little of the guest weren't counted."], "on HSE06": ["Our DFT code then relaxed the perfect cell and three of the defect's structures in HSE06, on the same lattice. The perfect cell's atoms moved by up to 0.01 Å, which gained 0.00 eV, and the defect's structures were given the same moves beforehand. The valence-band top and the gap of 1.66 eV are HSE06's by our DFT code for the crystal's own cell, whose atoms were relaxed likewise, but on a k-mesh and with its symmetry kept. That widened the gap by 0.01 eV.", "At each structure's end our DFT code searched for a lower electronic state, with the net spin free. The atoms were held in that search, so it can miss a state that is lower only once they have moved. For the states that count it found none more than 0.03 eV lower.", "With r²SCAN, VASP also relaxed the states that are stable or nearly so in a larger supercell, of 128 atoms whose images lie 16.2 Å apart, and corrected them likewise. That changed their energies by −0.08 eV at −1. In that cell they and the perfect crystal were last relaxed with four k-points in place of one, which by itself changed their energies by up to 0.01 eV. HSE06 wasn't run in that cell, and its energies at those charges are given the same changes. Any other charge takes the change of the nearest one that was repeated.", "As the Fermi level rises through the gap, the defect's charge goes from 0 to −1. (0/−1) is shallow: no deeper state of its hole was found, and a hydrogen-like model with a calculated band mass of 0.63 free-electron masses binds it by roughly 0.078 eV. No positive state was found to be stable in the gap.", "Counting from the valence-band top, the study from r²SCAN's energies, in HSE06's gap of 1.65 eV on r²SCAN's structure, has (0/−1) shallow, about 0.078 eV from the valence-band top by a hydrogen-like model.", "In HSE06 some of the charge is in a band at a charge of 0, so that state is left out.", "The defect's own relaxation in HSE06 gained 0.01 eV at +1 and 0.01 eV at −1.", "These further numbers aren't settled. A state at a charge of 0 isn't counted, since some of the charge is in a band. If it is counted, then by HSE06's own states, at +1, 0 and −1, (0/−1) lies 0.19 eV above the valence-band top. The energy of so spread a hole depends on the cell. At its one k-point, the perfect crystal's highest filled level lies 0.18 eV below the valence-band top, and the hole gains up to 0.09 eV by exchange with itself.", "A shallow level's depth isn't the hybrid's own, since the model takes the mass and permittivity that the study in r²SCAN used."], "on DD-RSH-CAM": ["Our DFT code then relaxed the perfect cell and three of the defect's structures in DD-RSH-CAM, on the same lattice. The perfect cell's atoms moved by up to 0.01 Å, which gained 0.00 eV, and the defect's structures were given the same moves beforehand. The valence-band top and the gap of 1.78 eV are DD-RSH-CAM's by our DFT code for the crystal's own cell, whose atoms were relaxed likewise, but on a k-mesh and with its symmetry kept. That hardly changed the gap. DD-RSH-CAM's share of exact exchange falls from 100% at short range to 12% at long range, which is the inverse of the crystal's electronic permittivity, and is half way between at 0.4 Å.", "At each structure's end our DFT code searched for a lower electronic state, with the net spin free. The atoms were held in that search, so it can miss a state that is lower only once they have moved. For the states that count it found none more than 0.03 eV lower.", "With r²SCAN, VASP also relaxed the states that are stable or nearly so in a larger supercell, of 128 atoms whose images lie 16.2 Å apart, and corrected them likewise. That changed their energies by −0.08 eV at −1. In that cell they and the perfect crystal were last relaxed with four k-points in place of one, which by itself changed their energies by up to 0.01 eV. DD-RSH-CAM wasn't run in that cell, and its energies at those charges are given the same changes. Any other charge takes the change of the nearest one that was repeated.", "As the Fermi level rises through the gap, the defect's charge goes from 0 to −1. (0/−1) is shallow: no deeper state of its hole was found, and a hydrogen-like model with a calculated band mass of 0.63 free-electron masses binds it by roughly 0.078 eV. No positive state was found to be stable in the gap.", "Counting from the valence-band top, the study from r²SCAN's energies, in HSE06's gap of 1.7 eV, has (0/−1) shallow, about 0.078 eV from the valence-band top by a hydrogen-like model.", "In DD-RSH-CAM some of the charge is in a band at a charge of 0, so that state is left out.", "The defect's own relaxation in DD-RSH-CAM gained 0.02 eV at +1 and 0.02 eV at −1.", "These further numbers aren't settled. A state at a charge of 0 isn't counted, since some of the charge is in a band. If it is counted, then by DD-RSH-CAM's own states, at +1, 0 and −1, (0/−1) lies 0.28 eV above the valence-band top. The energy of so spread a hole depends on the cell. At its one k-point, the perfect crystal's highest filled level lies 0.20 eV below the valence-band top, and the hole gains up to 0.19 eV by exchange with itself.", "A shallow level's depth isn't the hybrid's own, since the model takes the mass and permittivity that the study in r²SCAN used."]}, "run_times": ["HSE06 single point, with a search for lower states, in our DFT code (64 atoms): 510 s on 8 vCPUs (AMD EPYC).", "HSE06 relaxation, with a search for lower states, in our DFT code, 4 runs (64 atoms): 144 to 1,833 s each on 8 vCPUs (AMD EPYC, Intel Xeon).", "HSE06 band edges of the host in our DFT code, 2 runs (16 atoms): 21 to 51 s each on 16 vCPUs (AMD EPYC, Intel Xeon).", "HSE06 relaxation of the host's own cell in our DFT code (16 atoms): 30 s on 8 vCPUs (AMD EPYC).", "DD-RSH-CAM single point, with a search for lower states, in our DFT code (64 atoms): 532 s on 8 vCPUs (AMD EPYC).", "DD-RSH-CAM relaxation, with a search for lower states, in our DFT code, 4 runs (64 atoms): 351 to 2,333 s each on 8 vCPUs (AMD EPYC, Intel Xeon).", "DD-RSH-CAM band edges of the host in our DFT code (16 atoms): 75 s on 16 vCPUs (Intel Xeon).", "DD-RSH-CAM relaxation of the host's own cell in our DFT code (16 atoms): 45 s on 8 vCPUs (AMD EPYC).", "HSE06 single point of a reference in our DFT code, 2 runs (2 to 4 atoms): 16 to 54 s each on 8 vCPUs (AMD EPYC).", "r²SCAN single point, with a search for lower states, in our DFT code, 2 runs (64 atoms): 60 to 124 s each on 8 vCPUs (Intel Xeon).", "r²SCAN single point of a reference in our DFT code, 2 runs (2 to 4 atoms): 4 to 5 s each on 8 vCPUs (AMD EPYC)."]}